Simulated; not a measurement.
{"formula": "MoCr2B4", "space_group": "Immm", "property": "altermagnetism and spin splitting", "method": {"name": "r²SCAN", "program": "dft", "known_error": "Its classing of a given order agreed with a second analysis for all 137 antiferromagnets in our tests, so it is as sure as the calculated order and structure."}, "notes": ["In the calculated order, spins are opposed in half of the Cr–Cr pairs at 2.74 Å and in all at 2.97 Å. The real crystal's pattern can be another.", "The remaining notes are on the crystal's structure and ground state.", "r²SCAN puts the magnetic metals Cr, Fe and Co too low in energy beside many of their compounds, so one that has been made can seem unstable, most of all where that element is among its competing phases.", "r²SCAN can give a metal moments that are too large, or that the real one lacks, and can choose the wrong order."], "values": {"is_altermagnet": false, "largest_spin_moment_within_a_sphere_μB": 1.7}, "structure": {"cell": {"a": 2.974, "b": 3.147, "c": 13.049}, "sites": [["Mo", "2a", 0, 0, 0], ["Cr", "4j", 0.5, 0, 0.1857], ["B", "4i", 0, 0, 0.4294], ["B", "4j", 0.5, 0, 0.3557]], "relaxed_in": "r²SCAN", "starting_structure": "a calculated one from the Alexandria database"}, "ground_state": {"method": "r²SCAN", "program": "dft", "energy_above_hull_meV_per_atom": 22, "magnetic_order": "antiferromagnetic"}, "notes_on_the_results": {"notes": ["It isn't an altermagnet, since a translation takes one spin's atoms to the other's, which makes the two spins' bands the same at every k-point. None of the orders that were searched is one."]}}